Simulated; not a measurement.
{"formula": "ZnBeTe2", "space_group": "Pna2_1", "property": "band gap", "method": {"name": "HSE06, without phonons or spin–orbit coupling, but for the values that name the coupling", "program": "dft", "known_error": "In our tests on 150 semiconductors to which it gave 1 to 4 eV, HSE06 missed the measured gap by 0.3 eV on average, and was up to about 1 eV too narrow in ionic ones."}, "notes": ["The change that spin–orbit coupling makes to the gap is from HSE06 made self-consistent with it.", "In our tests on 16 gaps under 4 eV, HSE06 with the coupling was 0.2 eV narrower than measured on average, and it can be 1 eV narrower in an ionic crystal."], "structure": {"cell": {"a": 7.128, "b": 8.268, "c": 6.81}, "sites": [["Zn", "4a", 0.0863, 0.1241, 0], ["Be", "4a", 0.0787, 0.6257, 0.0017], ["Te", "4a", 0.071, 0.6132, 0.6414], ["Te", "4a", 0.0955, 0.1368, 0.6142]], "relaxed_in": "r²SCAN+rVV10", "starting_structure": "a calculated one from the Alexandria database"}, "values": {"band_gap_eV": 2.76, "gap_type": "direct", "valence_top_at": "Γ", "conduction_bottom_at": "Γ", "least_direct_gap_eV": 2.76, "band_gap_with_spin_orbit_eV": 2.44, "least_direct_gap_with_spin_orbit_eV": 2.44}, "ground_state": {"method": "r²SCAN+rVV10", "program": "dft", "energy_above_hull_meV_per_atom": 10, "band_gap_eV": 2.3, "band_gap_with_spin_orbit_eV": 2.01, "magnetic_order": "none"}, "run_times": {"this_property": ["HSE06 single point with band energies (16 atoms, 36 k-points, bands at 4 k-points): 27 s on 16 vCPUs (AMD EPYC).", "HSE06 single point (16 atoms, 12 k-points): 16 s on 16 vCPUs (AMD EPYC).", "HSE06+SOC single point (16 atoms, 12 k-points): 84 s on 16 vCPUs (AMD EPYC).", "Together these used 34 vCPU-minutes."]}}